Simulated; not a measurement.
{"formula": "Mg2BN2Br", "space_group": "C2/c", "property": "Seebeck coefficient against doping and temperature", "of": {"carriers": "electrons"}, "method": {"name": "Boltzmann equation at a constant relaxation time, on r²SCAN's bands with spin–orbit coupling", "program": "The DFT code and BoltzTraP2 26.3.1", "known_error": "In our only tests with gaps over 1 eV in r²SCAN, on three oxides and TiCoSb, whose gaps reach 2.2 eV, it fell short of all 14 measured coefficients, typically by a third."}, "notes": ["BoltzTraP2 interpolated the bands from 296 k-points that symmetry leaves distinct, and misses further points near the edges by about 1 meV.", "Each mass is that of one parabolic band with as many electrons and the same conductivity or Seebeck coefficient.", "The values without an axis are for grains of all orientations side by side. In so low a symmetry the axes are the conductivity's principal ones, which are found anew at each doping and temperature.", "While one sign of carrier conducts, the coefficient depends on how the relaxation time changes with energy, and not on its length. The second set of values has scattering in proportion to the density of states, which in doped crystals missed measurements by more, nearly always falling short, and sometimes had the wrong sign.", "The highest power factor is sought among the dopings of 10¹⁷ to 10²¹ per cm³ that give the coefficient the carriers' own sign, and leave the Fermi level within 0.5 eV of the gap.", "Doping only moves the Fermi level in the static crystal's bands, which is crude at 10²¹ per cm³. Phonon drag and polarons are left out, and whether the crystal can be so doped or so heated isn't calculated.", "The remaining notes are on the crystal's structure and ground state.", "The gap in r²SCAN is typically 20 to 30% too narrow, by our tests."], "caution": "Some of these results are doubtful; see the notes after them.", "structure": {"cell": {"a": 9.143, "b": 6.618, "c": 6.49, "beta": 109.36}, "sites": [["Mg", "8f", 0.2421, 0.1029, 0.1637], ["B", "4e", 0, 0.8869, 0.25], ["N", "8f", 0.1549, 0.1126, 0.822], ["Br", "4e", 0, 0.3693, 0.25]], "relaxed_in": "r²SCAN", "starting_structure": "a calculated one from the Materials Project"}, "values": {"net_doping_per_cm3": [1e+18, 1e+19, 1e+20, 1e+21], "seebeck_coefficient_microvolt_per_K": {"300 K": [-359, -174, -50, null], "600 K": [-449, -256, -95, null], "900 K": [-503, -307, -132, null]}, "seebeck_coefficient_with_scattering_by_density_of_states_microvolt_per_K": {"300 K": [-310, -133, -30, null], "600 K": [-400, -209, -61, null], "900 K": [-452, -257, -90, null]}, "seebeck_coefficient_by_axis_microvolt_per_K": {"best conducting": {"300 K": [-359, -173, -49, null], "600 K": [-448, -255, -93, null], "900 K": [-501, -306, -130, null]}, "second": {"300 K": [-359, -173, -50, null], "600 K": [-449, -255, -94, null], "900 K": [-502, -306, -131, null]}, "third": {"300 K": [-360, -174, -51, null], "600 K": [-451, -257, -96, null], "900 K": [-505, -309, -134, null]}}, "conductivity_over_relaxation_time_1e18_per_ohm_m_s": {"300 K": [0.079, 0.78, 7.3, null], "600 K": [0.077, 0.76, 7.2, null], "900 K": [0.074, 0.74, 7.0, null]}, "conductivity_over_relaxation_time_by_axis_1e18_per_ohm_m_s": {"best conducting": {"300 K": [0.086, 0.85, 7.9, null], "600 K": [0.083, 0.82, 7.7, null], "900 K": [0.08, 0.8, 7.5, null]}, "second": {"300 K": [0.083, 0.82, 7.6, null], "600 K": [0.08, 0.8, 7.5, null], "900 K": [0.077, 0.77, 7.3, null]}, "third": {"300 K": [0.068, 0.68, 6.4, null], "600 K": [0.066, 0.66, 6.3, null], "900 K": [0.065, 0.65, 6.2, null]}}, "fermi_level_above_the_conduction_band_bottom_eV": {"300 K": [-0.04, 0.03, 0.21, null], "600 K": [-0.14, -0.01, 0.2, null], "900 K": [-0.26, -0.07, 0.18, null]}, "conductivity_mass_in_electron_masses": {"300 K": [0.36, 0.36, 0.39, null], "600 K": [0.37, 0.37, 0.39, null], "900 K": [0.38, 0.38, 0.4, null]}, "seebeck_mass_in_electron_masses": {"300 K": [0.35, 0.35, 0.36, null], "600 K": [0.35, 0.36, 0.36, null], "900 K": [0.36, 0.36, 0.36, null]}, "highest_power_factor_over_relaxation_time_1e10_W_per_m_K2_s": {"300 K": 2.5, "600 K": 6.8, "900 K": 12}, "doping_at_that_power_factor_per_cm3": {"300 K": 2e+19, "600 K": 5e+19, "900 K": 9e+19}, "seebeck_coefficient_at_that_power_factor_microvolt_per_K": {"300 K": -131, "600 K": -135, "900 K": -136}, "gap_of_these_bands_eV": 3.96}, "ground_state": {"method": "r²SCAN", "program": "dft", "energy_above_hull_meV_per_atom": 6, "magnetic_order": "none"}, "notes_on_the_results": {"notes": ["The bands have a gap of 3.96 eV, against a gap of 3.97 eV without spin–orbit coupling.", "Within 0.3 eV of their bottom, the conduction bands have minima at Γ (one valley).", "A null Seebeck coefficient at one doping is where the Fermi level would lie over 0.5 eV beyond the gap, which wasn't calculated."]}, "run_times": {"this_property": ["r²SCAN+SOC single point with band energies, 3 runs (12 atoms, 48 k-points): from 15 s (bands at 46 k-points) to 39 s (bands at 231 k-points) on 16 vCPUs (Intel Xeon), summing to 70 s.", "BoltzTraP2, band interpolation and Boltzmann transport (12 atoms, 8 bands, 296 irreducible k-points): 5 s on 4 vCPUs (AMD EPYC).", "BoltzTraP2, band interpolation and search for valleys (12 atoms, 8 bands, 296 irreducible k-points): 3 s on 4 vCPUs (AMD EPYC).", "Together these used 19 vCPU-minutes."]}}